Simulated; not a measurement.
{"formula": "CsAgPuTe3", "space_group": "Cmcm", "property": "altermagnetism and spin splitting", "method": {"name": "r²SCAN+rVV10", "program": "dft", "known_error": "Its classing of a given order agreed with a second analysis for all 137 antiferromagnets in our tests, so it is as sure as the calculated order and structure."}, "notes": ["The values leave out spin–orbit coupling.", "The remaining notes are on the crystal's structure and ground state.", "A partly filled 5f shell has several states in r²SCAN, and a calculation can end in one that is up to 0.1 eV per atom above the lowest, with another gap and another ranking of the magnetic orders.", "The moments on plutonium are the spins alone, without the orbital moment, which opposes the spin and is usually as large or larger. The real moments on plutonium, and their order, may be quite different, or they may vanish. With five 5f electrons plutonium's real moment is about 1 μB at most, and with six it is zero, so a larger spin here doesn't mean a larger real moment.", "The ground state's band edges weren't searched for again with spin–orbit coupling, so its gap with that may be too wide. The ground state's two gaps alone don't show whether spin–orbit coupling has inverted the bands.", "r²SCAN+rVV10 can choose the wrong magnetic order, or give one to a crystal that really has none."], "caution": "The crystal's structure or ground state is in some doubt; see the notes after the results.", "values": {"is_altermagnet": false, "largest_spin_moment_within_a_sphere_μB": 4.58, "best_other_order_less_best_altermagnet_meV_per_magnetic_atom": -10}, "structure": {"cell": {"a": 4.515, "b": 16.417, "c": 11.541}, "sites": [["Cs", "4c", 0, 0.2508, 0.25], ["Ag", "4c", 0, 0.5394, 0.25], ["Pu", "4a", 0, 0, 0], ["Te", "4c", 0, 0.9372, 0.25], ["Te", "8f", 0, 0.376, 0.5431]], "relaxed_in": "r²SCAN+rVV10", "starting_structure": "a calculated one from the Open Quantum Materials Database"}, "ground_state": {"method": "r²SCAN+rVV10", "program": "dft", "energy_above_hull_meV_per_atom": 1, "magnetic_order": "antiferromagnetic"}, "notes_on_the_results": {"notes": ["In the calculated order, spins are parallel out to 7.33 Å, and opposed in all of the Pu–Pu pairs at 8.51 Å and in none at 9.03 Å. The real crystal's pattern can be another.", "It isn't an altermagnet, since a translation takes one spin's atoms to the other's, which makes the two spins' bands the same at every k-point. Of the orders that were searched, the best altermagnet lies 10 meV per Pu higher. That compares the best order of each sort on the structure and k-points of the search's rougher runs, and so leaves out what each gains by relaxing.", "The remaining notes are on the crystal's structure and ground state.", "In r²SCAN+rVV10, a gap as narrow as this crystal's is often half the real one, or less."]}}